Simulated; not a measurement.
{"formula": "Ti2Pd2Sn", "space_group": "R-3m", "property": "magnetic ground state among collinear orders", "method": {"name": "r²SCAN", "program": "dft", "known_error": "On metals with no moment on V to Ni or in an f shell in our tests, it told rightly whether a magnet has a net moment or is an antiferromagnet in 4 of 7, gave moments to 7 of 18 that have no magnetic order, and made weak magnets' moments several times too large. Its competing phases and elements may have used any of our builds. Put on one zero, their energies agreed within 0.13 meV per atom in nine of ten, but about one magnetic run in fifty ended in another state."}, "notes": ["The moments are spins alone, and a site's is that within a sphere whose radius is about 0.4 of its atom's shortest bond.", "The values with spin–orbit coupling rest on a further run, with no atom moved and the spins started along c. All the others leave it out.", "The polarisation is averaged over about 0.1 eV.", "r²SCAN can give a metal moments that are too large, or that the real one lacks, and can choose the wrong order."], "caution": "Some of these results are doubtful; see the notes after them.", "structure": {"cell": {"a": 4.493, "c": 14.275}, "sites": [["Ti", "6c", 0, 0, 0.2067], ["Pd", "6c", 0, 0, 0.4044], ["Sn", "3a", 0, 0, 0]], "relaxed_in": "r²SCAN", "starting_structure": "a calculated one from the Alexandria database"}, "values": {"magnetic_order": "ferromagnetic", "kind_of_order_is_decided_in_this_method": true, "net_moment_μB_per_formula_unit": 2.11, "magnetisation_T": 0.3, "site_moments_μB": {"Ti": 0.82, "Pd": 0.05, "Sn": -0.04}, "spin_polarisation_at_fermi_level_percent": 70, "with_spin_orbit": {"sizes_of_spin_moments_μB": {"Ti": 0.82}, "net_spin_moment_μB_per_formula_unit": 2.07}, "without_it_on_the_same_k_points": {"sizes_of_spin_moments_μB": {"Ti": 0.82}, "net_spin_moment_μB_per_formula_unit": 2.07}, "list_of_orders": [{"order": "parallel spins", "energy_meV_per_magnetic_atom": 0}, {"order": "spins opposed in none of the Ti–Ti pairs at 2.83 Å and all at 4.45 Å", "energy_meV_per_magnetic_atom": 14.7}, {"order": "spins opposed in 1/6 of the Ti–Ti pairs at 2.83 Å and 2/3 at 4.45 Å", "energy_meV_per_magnetic_atom": 28}, {"order": "spins opposed in 1/3 of the Ti–Ti pairs at 2.83 Å and 1/3 at 4.45 Å", "energy_meV_per_magnetic_atom": 44}]}, "ground_state": {"method": "r²SCAN", "program": "dft", "energy_above_hull_meV_per_atom": 30}, "notes_on_the_results": {"notes": ["By their coarse meshes of k-points, the list's energies can be several meV off.", "This is the lowest state found from ten collinear starts. The list's distances and energies, per Ti, are from rougher runs with fewer k-points, on the structure relaxed from parallel spins. With the two compared states relaxed and with the full k-points, the best other state lies 14.6 meV per Ti higher. The list leaves out further states, from +45 up."]}}